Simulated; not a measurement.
{"formula": "Ti6Sn5", "space_group": "P6_3/mmc", "property": "surface energy and work function", "of": {"face": "(1 0 -1 0)", "terminations": ["Sn, with 2 Sn at 1.03 Å beneath it as cut", "Ti, with Sn at 0.78 Å beneath it as cut"]}, "method": {"name": "r²SCAN on a slab", "program": "dft"}, "notes": ["Those differ slightly, which adds to the error of any difference between the runs, and can by itself fail a check.", "The cut isn't flat, but goes round some atoms.", "The cut breaks 28.4 Ti–Sn (2.82 to 3.03 Å), 7.6 Sn–Sn (3.52 to 3.58 Å) and 7.6 Ti–Ti (3.11 Å) bonds per nm², for the two new faces together.", "The slab's two sides differ, so its energy and stress are their means, and any pair of numbers is in the order of the terminations.", "The slab is bare and stoichiometric. A learned potential (PET-OMat) chose its cut and starting positions, from which r²SCAN relaxed it, with its middle held.", "The values leave out spin–orbit coupling."], "caution": "Some of these results are doubtful; see the notes after them.", "values": {"mean_surface_energy_J_per_m2": null, "work_function_eV": null}, "structure": {"cell": {"a": 9.265, "c": 5.699}, "sites": [["Ti", "6g", 0.5, 0, 0], ["Ti", "6h", 0.1561, 0.3122, 0.25], ["Sn", "2a", 0, 0, 0], ["Sn", "2c", "1/3", "2/3", 0.25], ["Sn", "6h", 0.7954, 0.5908, 0.25]], "relaxed_in": "r²SCAN", "starting_structure": "a measured one from the Crystallography Open Database", "slab": {"atoms": 44, "thickness_A": 16.0, "surface_cell": {"a": 5.7, "b": 9.26, "gamma": 90.0}}}, "ground_state": {"method": "r²SCAN", "program": "dft", "energy_above_hull_meV_per_atom": 0, "magnetic_order": "antiferromagnetic", "kind_of_order_is_decided_in_this_method": false}, "notes_on_the_results": {"notes": ["The slab, or the cell that it's set against, may not have kept the crystal's state of spins and orbitals. So its figures are unreliable, and none is given as a value.", "The remaining notes are on the crystal's structure and ground state.", "Learned potentials relaxed some other structures of this formula and put them higher, and DFT didn't calculate them, so one may still be lower.", "The magnetic order is undecided, since the lowest states are too close to rank with confidence. DFT often gives a metal weak moments that the real one lacks, so this one's may not be real."], "on_the_method": {"known_error": "None applies, since it gives no value."}}, "run_times": {"this_property": ["The learned potential PET-OMat, first guess at the structure, which DFT may not use (44 atoms): 8 s on 4 vCPUs (AMD EPYC).", "The learned potential PET-OMat, screening and relaxations of candidate slabs, 3 runs (at most 96 atoms): from 97 s (1 face) to 2.3 min (5 faces) on 16 vCPUs (AMD EPYC), summing to 5.6 min.", "r²SCAN relaxation in a fixed cell, with its SCF unconverged, 5 runs (spin-polarised, cell with vacuum): from 34 min (44 atoms, 28 k-points) to 16 h (88 atoms, 21 k-points) on 16 vCPUs (AMD EPYC), summing to 39 h.", "r²SCAN relaxation in a fixed cell, out of memory, 2 runs (88 atoms, spin-polarised, cell with vacuum): 9 s (12 k-points) and 10 s (21 k-points) on 32 vCPUs (AMD EPYC).", "r²SCAN relaxation in a fixed cell, 2 runs (spin-polarised, cell with vacuum): 2.3 h (44 atoms, 28 k-points, 7 steps) and 2.8 h (88 atoms, 12 k-points, 9 steps) on 32 vCPUs (AMD EPYC).", "r²SCAN relaxation in a fixed cell (44 atoms, 28 k-points, spin-polarised, cell with vacuum, 6 steps): 52 min on 16 vCPUs (AMD EPYC).", "r²SCAN single point, 4 runs (44 atoms, spin-polarised): from 4.2 min (60 k-points, cell with vacuum) to 7.6 min (288 k-points) on 16 vCPUs (AMD EPYC), summing to 24 min.", "r²SCAN single point (88 atoms, 24 k-points, spin-polarised, cell with vacuum): 4.4 h on 32 vCPUs (AMD EPYC).", "Together these used 955 vCPU-hours.", "These runs were for 5 cuts of its faces together."]}}